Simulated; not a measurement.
{"formula": "Rb2Ag2ThSe4", "space_group": "C2/m", "property": "effective masses", "method": {"name": "r²SCAN+rVV10 without spin–orbit coupling or phonons, as the bare bands' conductivity masses, averaged over each edge's carriers at 300 K", "program": "The DFT code and BoltzTraP2 26.3.1", "known_error": "We have no test on the bands of thorium, whose masses depend strongly on the functional."}, "notes": ["A carrier's mass is the harmonic mean over directions.", "The distance to the next band is the least at one k-point, among the states within 0.1 eV of the edge.", "In reality an actinide's 5f bands are much changed by spin–orbit coupling and by correlation, which are left out, so the figures for any edge that is made of them are only a rough guide.", "The remaining notes are on the crystal's structure and ground state.", "r²SCAN+rVV10 puts Cu's and Ag's filled d levels too high, so such a compound's gap is typically 0.6 to 1.1 eV too narrow, and can close."], "values": {"electron_mass_mₑ": 0.74, "electron_masses_by_direction_mₑ": {"along b": 0.51, "at 13° from c": 0.62, "at 13° from the normal to the bc plane": 2.0}, "electron_density_of_states_mass_mₑ": 0.79, "effective_density_of_conduction_states_at_300_K_per_cm3": 1.7e+19, "conduction_bottom_at": "Γ", "distance_to_the_next_conduction_band_eV": 0.36, "hole_mass_mₑ": 0.93, "hole_masses_by_direction_mₑ": {"along b": 0.36, "along a": 2.3, "normal to the ab plane": 35}, "hole_density_of_states_mass_mₑ": 2.0, "effective_density_of_valence_states_at_300_K_per_cm3": 7.2e+19, "valence_top_at": "Γ", "distance_to_the_next_valence_band_eV": 0.44}, "structure": {"cell": {"a": 15.589, "b": 4.306, "c": 8.142, "beta": 109.79}, "sites": [["Rb", "4i", 0.1356, 0, 0.5705], ["Ag", "4i", 0.3167, 0, 0.0127], ["Th", "2a", 0, 0, 0], ["Se", "4i", 0.1954, 0, 0.195], ["Se", "4i", 0.4869, 0, 0.238]], "relaxed_in": "r²SCAN+rVV10", "starting_structure": "a calculated one from the Alexandria database"}, "ground_state": {"method": "r²SCAN+rVV10", "program": "dft", "energy_above_hull_meV_per_atom": 0, "magnetic_order": "none"}, "run_times": {"this_property": ["r²SCAN+rVV10 single point with band energies, 6 runs (9 atoms, 36 k-points): from 9 s (bands at 170 k-points) to 18 s (bands at 320 k-points) on 16 vCPUs, summing to 74 s.", "BoltzTraP2, band interpolation and Boltzmann transport (9 atoms, 3 bands, 550 irreducible k-points): 23 s on 4 vCPUs (AMD EPYC).", "Together these used 21 vCPU-minutes."]}}